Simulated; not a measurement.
{"formula": "Ru", "space_group": "P6_3/mmc", "property": "sound speeds, the Debye temperature, and rough estimates of the thermal conductivity", "method": {"name": "Christoffel's equation for sound, starting from the crystal as relaxed in optB88-vdW", "program": "VASP 6.6.1", "run_in": "optB88-vdW", "by_quantity": ["Debye temperature, longitudinal speed of sound, transverse speed of sound: optB88-vdW, from the elastic constants"], "in_general": "The elastic constants, from strained cells in the ground state's own method, give the speeds and the Debye temperature. Cahill's model gives the conductivity of a glass, and Slack's formula a rough one for the crystal, with no scattering calculated and the anharmonicity guessed from Poisson's ratio. In our test on 51 measured crystals, with r²SCAN's elastic constants, Slack's was typically off by a factor of 2.6, either way. The ground state's own program gives the stresses. Our own scripts fit the elastic constants to them, and apply the published formulas."}, "structure": {"cell": {"a": 2.724, "c": 4.295}, "sites": [["Ru", "2c", "1/3", "2/3", 0.25]], "relaxed_in": "optB88-vdW", "starting_structure": "a measured one from the Crystallography Open Database"}, "values": {"longitudinal_sound_speed_of_a_polycrystal_in_km/s": 6.83, "shear_sound_speed_of_a_polycrystal_in_km/s": 3.97, "Debye_mean_of_the_sound_speeds_in_km/s": 4.4, "highest_sound_speed_in_any_direction_in_km/s": 7.21, "lowest_sound_speed_in_any_direction_in_km/s": 3.86, "acoustic_impedance_of_a_polycrystal_in_MRayl": 83.1, "Debye_temperature_from_the_elastic_constants_in_K": 546, "least_lattice_thermal_conductivity_at_300_K_by_Cahill's_model_in_W/(m_K)": 1.18, "lattice_thermal_conductivity_at_300_K_by_Slack's_formula_in_W/(m_K)": null}, "notes_on_the_results": {"notes": ["Sound, from the elastic constants by VASP's optB88-vdW: in a polycrystal 6.83 km/s lengthwise and 3.97 in shear, from a bulk modulus of 313 GPa, a shear modulus of 191 GPa and a density of 12.16 g/cm³. Its acoustic impedance is 83.1 MRayl.", "The three waves' speeds in km/s are 6.79, 3.94 and 3.86 along a; 7.21, 3.86 and 3.86 along c. Over all directions they range from 3.86 to 7.21.", "Debye temperature: 546 K, from a mean speed of 4.40 km/s, which is over the single crystal's directions and weights the slowest waves most.", "Cahill's model gives 1.18 W/(m K) at 300 K for the conductivity that its lattice would have as a glass, which is roughly the least that it could have.", "In optB88-vdW it is a metal, whose electrons carry and scatter heat, so Slack's estimate is left out."]}, "run_times": {"this_calculation": ["The learned potential PET-OMat, finite-difference Hessian to precondition DFT's relaxation, 4 runs (2 atoms): 1 to 12 s each on 4 vCPUs (AMD EPYC), summing to 26 s.", "VASP, optB88-vdW relaxation in a fixed cell for the elastic constants, 4 runs (2 atoms, 17,100 k-points): from 48 s (1 step) to 10 min (2 steps) on 16 vCPUs, summing to 21 min.", "Together these used 5.5 vCPU-hours."]}}